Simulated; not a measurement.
{"formula": "Ba8Au3Zn", "space_group": "R-3m", "property": "magnetic moments under pressure", "method": {"name": "r²SCAN+rVV10, from cells of slightly less and more volume with the shape and atoms relaxed, at 0 K", "program": "dft", "known_error": "In our tests of r²SCAN on three strongly magnetic metals, the net moment's fall with pressure was within 12% of the measured one in two of them, but three times too small in YFe₂, and in 29 crystals whose d ln m/d ln V was 1 or more, another meta-GGA found no magnetic order in half, and typically differed by a factor of two in the rest."}, "notes": ["Its molecules, chains or layers are only weakly bound to one another, so the modulus, and any slope per GPa, is rough.", "The values leave out spin–orbit coupling.", "The remaining notes are on the crystal's structure and ground state.", "r²SCAN+rVV10 can give a metal moments that are too large, or that the real one lacks, and can choose the wrong order."], "caution": "The crystal's structure or ground state is in some doubt; see the notes after the results.", "structure": {"cell": {"a": 9.527, "c": 22.106}, "sites": [["Ba", "6c", 0, 0, 0.2481], ["Ba", "18h", 0.1629, 0.8371, 0.0864], ["Au", "9d", 0.5, 0, 0.5], ["Zn", "3b", 0, 0, 0.5]], "relaxed_in": "r²SCAN+rVV10", "starting_structure": "a calculated one from the Alexandria database"}, "values": {"log_moment_slope_with_log_volume": -2.48, "hydrostatic_bulk_modulus_GPa": 11.2}, "ground_state": {"method": "r²SCAN+rVV10", "program": "dft", "energy_above_hull_meV_per_atom": 55, "magnetic_order": "ferromagnetic", "kind_of_order_is_decided_in_this_method": false}, "notes_on_the_results": {"notes": ["With 2% less and more volume (steps of 0.02 in ln V), and the shape and atoms relaxed, in the same magnetic order, the pressure changes by +0.24 and −0.21 GPa, which is a bulk modulus of 11.2 GPa. Each 1% of volume changes a by 0.20% and c by 0.59%.", "The integral of the spin density's size, which is 0.20 μB per atom, changes by +4.26% when squeezed and by −5.64% when stretched, so d ln m/d ln V is −2.48. The net moment changes by +0.042 and −0.070 μB per formula unit.", "The remaining notes are on the crystal's structure and ground state.", "The magnetic order is undecided, since no order with opposed spins was tried.", "Spin–orbit coupling takes the ground state's density of states at the Fermi level from 0.96 to 1.20 per eV per atom. So large a change may come from a sharp peak, and is then unreliable."]}, "run_times": {"this_property": ["r²SCAN+rVV10 relaxation in a fixed cell, 5 runs (12 atoms, 196 k-points, spin-polarised): from 38 s (1 step) to 2.8 min (3 steps) on 16 vCPUs, summing to 9.4 min."]}}